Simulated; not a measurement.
{"formula": "Sr3TeS2", "space_group": "Immm", "property": "point defect", "of": {"defect": "interstitial Te"}, "method": {"name": "r²SCAN+rVV10 supercell at one k-point, searched from several starting structures in PBEsol, corrected for its size, and set against HSE06's band edges", "program": "VASP 6.6.1, with our DFT code for the band edges and the permittivity, and pydefect 0.10.1 for the correction"}, "notes": ["Charges from +2 to −2 were calculated, in a supercell of 48 atoms whose images lie 10.8 Å apart. There, at one mean-value k-point, away from Γ, VASP relaxed 42 defect structures with PBEsol, and then, with r²SCAN+rVV10, the best at each charge that the defect held. A relaxation stops, often at its first step in the second functional, once it is predicted to gain under 4 meV more in the first or 8 meV in the second, and that gain is counted. One that runs out of steps may have up to 50 meV left. The size correction (after Kumagai and Oba) uses a static permittivity of 10.6 to 14.2 by axis.", "The remaining notes are on the crystal's structure and ground state.", "The gap in r²SCAN+rVV10 is typically 20 to 30% too narrow, by our tests.", "With spin–orbit coupling a gap in r²SCAN+rVV10 is usually too narrow, so it needn't be nearer the real one than the gap without."], "caution": "Some of these results are doubtful; see the notes after them.", "values": {"host_band_gap_eV": 2.65, "stable_charges": [1, 0, -2], "transition_levels": [{"charges": "+1/0", "above_valence_band_eV": 0.36, "below_conduction_band_eV": 2.28}, {"charges": "0/-2", "above_valence_band_eV": 2.14, "below_conduction_band_eV": 0.51}], "formation_energy_with_fermi_level_at_valence_band_top_eV": {"+2": 1.88, "+1": 1.88, "0": 2.24, "-2": 6.51}, "formation_energy_with_fermi_level_in_mid_gap_eV": 2.24, "growth_for_these_energies": {"favours_the_defect": "most", "chemical_potentials_from_elements_at_0_K_eV": {"Te": 0.0}, "in_equilibrium_with": ["the phases into which the crystal would decompose, in its place", "elemental Te"]}, "opposite_growth": {"chemical_potentials_from_elements_at_0_K_eV": {"Te": -4.08}, "in_equilibrium_with": ["the phases into which the crystal would decompose, in its place", "elemental Sr", "solid SrTe from the Materials Project"], "adds_to_formation_energy_eV": 4.08}, "unpaired_electrons": {"+1": 1, "0": 0, "-2": 0}}, "structure": {"cell": {"a": 4.384, "b": 6.296, "c": 13.246}, "sites": [["Sr", "2a", 0, 0, 0], ["Sr", "4i", 0, 0, 0.3176], ["Te", "2d", 0.5, 0, 0.5], ["S", "4j", 0.5, 0, 0.165]], "relaxed_in": "r²SCAN+rVV10", "starting_structure": "a calculated one from the Alexandria database"}, "ground_state": {"method": "r²SCAN+rVV10", "program": "our DFT code", "energy_above_hull_meV_per_atom": 55, "magnetic_order": "none"}, "notes_on_the_results": {"notes": ["Aligned by the mean electrostatic potential, HSE06's valence-band top lies 0.30 eV below r²SCAN+rVV10's, and its conduction-band bottom 0.19 eV above r²SCAN+rVV10's, whose gap is 2.16 eV with the supercell's settings. These values leave out spin–orbit coupling, which narrows the ground state's gap by 0.10 eV. Unless it is said below, a deep level stays put while those edges move, so its depth changes by that edge's shift.", "The level (0/−2) takes more than one electron at once (negative U), and there the charge −1 lies 0.17 eV higher with its hole self-trapped (and its self-interaction taken out).", "At a charge of −2, it has 6 Sr at 3.06 to 3.47 Å and 1 S at 3.29 Å, and one S atom has moved 2.9 Å away from it. At a charge of 0, it has 6 Sr at 3.16 to 3.34 Å and 1 S at 3.20 Å, and one S atom has moved 3.3 Å away from it. At a charge of +1, with one unpaired electron and 73% of the atoms' spin on one Te and two S, it has 1 S at 3.18 Å and 6 Sr at 3.21 to 3.35 Å, and one S atom has moved 3.3 Å away from it.", "At a charge of +2 it or the atoms near it can rearrange, but the best such structure that was found misses being stable by 0.00 eV where it comes nearest: it has 2 S at 2.58 Å, 1 Te at 2.91 Å and 1 Sr at 3.04 Å, and one Sr atom has moved 1.2 Å away from it.", "These energies put the crystal 55 meV per atom above its competing phases of other formulas, so it is taken as level with them, which narrows the chemical potentials' range or fixes them.", "The following capture's numbers are only for information, and aren't settled, since one of its two states is never stable. At a charge of −1 the defect can capture an electron from the conduction-band bottom, which frees 0.68 eV. The atoms then move, and give 0.69 eV to phonons, which is more than that, so it gives off no light. Of that relaxation, 0.14 eV is the correction for the cell's size, mostly for the ions' polarisation beyond it. The motion and its forces are only those within the cell. By the forces that set off that motion, the phonons' mean energy is 24 meV, and so the Huang–Rhys factor is 29. The two states' parabolas cross 0.00 eV up, which is the classical barrier to capture without light. Any error in HSE06's gap passes into these energies. This capture is at the level (−1/−2), 1.97 eV above the valence-band top and 0.68 eV below the conduction-band bottom. That isn't among the levels above, since the state at a charge of −1 misses being stable by 0.17 eV where it comes nearest. In that state the hole traps itself. 36% of its orbital is on one S, with 34% on one Te and 6% on one Sr nearby. The S's 4 bonds to Sr, of 2.66 to 2.75 Å, change by between −0.02 and +0.19 Å. The S moves 0.40 Å relative to those neighbours. Stiff modes rule the phonons' mean energy, so the Huang–Rhys factor is a lower bound.", "At charges of +2, 0 and −2, twelve of the structures began with this Te exchanged with a nearby S. Low-lying results were relaxed at neighbouring charges too. The promising ones were relaxed with r²SCAN+rVV10 too, and were to count only where they lay over 0.05 eV below the best other structure. In VASP's runs with r²SCAN+rVV10, those led to a lower structure than the rest of the search did, by 0.08 eV at +2 and 1.81 eV at −2. At +2 this Te shares a site with one Sr, 3.04 Å away. At −2 this Te has taken the place of one S, and lies 0.39 Å from that site. So the defect is there really Te on S's site, with an interstitial S 3.29 Å away. At −2 that S has 4 Sr at 2.66 to 2.75 Å and 2 S at 3.15 Å. No barrier between the forms was calculated, so a higher one may persist, with other levels. At +2 a structure with this Te sharing Sr's site and one with it as an ordinary interstitial are about equally low, so which of them the defect takes is uncertain. The distortions that might trap a carrier at −2 were sought only on the Te and the atoms nearest it, which needn't include the displaced S. Once this Te has the site of one S, and that atom lies about 4.8 Å away or more, the two are taken as separate defects, and aren't counted here. In PBEsol such a pair lies below the structure that is counted, by about 0.2 eV at −2, with the S 5.1 Å away. So there, and perhaps at other charges, the defect is only metastable. Once it has parted, its energies, levels and stable charges would be those two defects', and not these.", "With the Fermi level at the valence-band top, the formation energy is 4.54 eV at a charge of −1. By these runs that charge is never stable.", "No growth is in equilibrium with so unstable a crystal. Its own atoms' chemical potentials are on average 0.06 eV higher than those that are used, and one element's may be many times that, which would shift the formation energies, but not the levels.", "Each charge's spin was chosen at a k-point that splits degenerate levels, and in PBEsol unless another came close there, so a higher one may be the true one. Only its likeliest places were calculated, so a lower one may have been missed. At a charge of 0 and +1 it has pushed one S so far that it may have taken that atom's site, and left that atom as the interstitial. The two may then cost less apart. Only the nearest neighbours are listed, so longer bonds may be left out. HSE06 often makes so wide a gap too narrow, by a few tenths of an eV or, in the widest, by over 2 eV, so levels may lie further from one edge or both than is given, and one just inside the true gap may be missed. The edges' error also passes into the formation energies of charged states, and of those with a shallow or localised carrier."], "on_the_method": {"known_error": "This sort of defect wasn't checked systematically, but donors' levels deeper than 0.1 eV were 0.4 eV from measured ones on average, and anion vacancies' 0.6 eV; formation energies were 0.5 eV off for Schottky and Frenkel pairs, nearly all in halides, and a like calculation of neutral oxygen vacancies was 0.8 eV off."}}, "run_times": {"this_property": ["Our DFT code, r²SCAN single point, 2 runs (6 atoms): 6 s (48 k-points) and 10 s (192 k-points) on 4 vCPUs (AMD EPYC).", "Our DFT code, r²SCAN single point with band energies, 3 runs (6 atoms): from 8 s (48 k-points, bands at 24 k-points) to 13 s (48 k-points, bands at 78 k-points) on 4 vCPUs, summing to 31 s.", "Our DFT code, HSE06 single point with band energies (6 atoms, 48 k-points, bands at 2 k-points): 45 s on 16 vCPUs (Intel Xeon).", "Our DFT code, r²SCAN DFPT Γ-point phonons, permittivity and Born charges with their ground state (6 atoms, 72 k-points, further k-points of its own for the field's response): 37 s on 16 vCPUs (Intel Xeon).", "pydefect, finite-size charge corrections, 43 runs: 1 to 5 s each on 4 vCPUs, summing to 2.1 min.", "Its runs, timed or not, include those on the perfect crystal, and any on an element, but not those behind its hull of competing phases."]}}